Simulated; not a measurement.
{"formula": "C5H5N5O", "space_group": "P2_1/c", "property": "relaxed structure and formation energy", "method": {"name": "r²SCAN+rVV10", "program": "dft", "known_error": "On molecular and organic crystals with hydrogen in our tests, none with a Hubbard U, it put 14 formation energies 0.1 eV per atom below their measured enthalpies, and made volumes 5% too small, on average. Its competing phases and elements may have used any of our builds. Put on one zero, their energies agreed within 0.13 meV per atom in nine of ten, but about one magnetic run in fifty ended in another state."}, "notes": ["The hull is built from a list of measured and predicted phases of these elements, in the same method. Most of those were relaxed by a learned potential and then loosely by DFT, which in a few left the potential's cell as it was.", "The formation energy leaves out zero-point energy, which matters with so much hydrogen, and in our tests those of compounds rich in N–H bonds lay 0.06 to 0.19 eV per atom below their measured enthalpies.", "The cohesive energy is relative to free atoms, and not to free molecules.", "An organic compound can lie far above the hull and still keep, since its bonds change only over high barriers.", "The groups are judged by their atoms' distances, and leave out bonds to metals.", "A label such as C1 counts that element's sites, in the structure's order.", "The formation energy is relative to graphite, H₂ molecules, O₂ molecules and N₂ molecules.", "Our list of phases has no other structure of this formula, so none was compared.", "In a crystal of molecules, the gap in r²SCAN+rVV10 was typically 35 to 45% narrower than by G₀W₀ in our tests."], "structure": {"cell": {"a": 4.979, "b": 8.899, "c": 14.065, "beta": 110.48}, "sites": [["C", "4e", 0.0257, 0.2408, 0.4368], ["C", "4e", 0.0773, 0.7219, 0.4098], ["C", "4e", 0.1233, 0.1681, 0.635], ["C", "4e", 0.2615, 0.6039, 0.6572], ["C", "4e", 0.2783, 0.0938, 0.5817], ["H", "4e", 0.1574, 0.1372, 0.7126], ["H", "4e", 0.1985, 0.6718, 0.2917], ["H", "4e", 0.3404, 0.0855, 0.4412], ["H", "4e", 0.3766, 0.5674, 0.4039], ["H", "4e", 0.3739, 0.5376, 0.7239], ["O", "4e", 0.4573, -0.009, 0.6183], ["N", "4e", 0.0622, 0.7082, 0.6575], ["N", "4e", 0.1187, 0.6893, 0.5096], ["N", "4e", 0.2247, 0.1371, 0.4818], ["N", "4e", 0.2318, 0.6466, 0.3655], ["N", "4e", 0.3064, 0.5872, 0.5707]], "relaxed_in": "r²SCAN+rVV10", "before_relaxation": {"source": "a measured one from the Crystallography Open Database", "space_group": "P2_1/c", "cell": {"a": 5.076, "b": 8.963, "c": 14.165, "beta": 108.47}, "sites": [["C", "4e", 0.0239, 0.2377, 0.4349], ["C", "4e", 0.0736, 0.7183, 0.4115], ["C", "4e", 0.1233, 0.1775, 0.6325], ["C", "4e", 0.2593, 0.6151, 0.6573], ["C", "4e", 0.2772, 0.1006, 0.5798], ["H", "4e", 0.1571, 0.146, 0.7031], ["H", "4e", 0.206, 0.661, 0.306], ["H", "4e", 0.321, 0.089, 0.444], ["H", "4e", 0.348, 0.571, 0.404], ["H", "4e", 0.354, 0.554, 0.714], ["O", "4e", 0.4555, 0.0032, 0.6169], ["N", "4e", 0.0623, 0.7176, 0.6584], ["N", "4e", 0.1166, 0.6915, 0.5112], ["N", "4e", 0.2209, 0.137, 0.4801], ["N", "4e", 0.2282, 0.641, 0.3682], ["N", "4e", 0.3049, 0.5933, 0.572]]}}, "values": {"formation_energy_eV_per_atom": -0.177, "energy_above_hull_meV_per_atom": 152, "cohesive_energy_eV_per_atom": 4.99, "band_gap_eV": 3.53, "gap_is_direct": true, "least_direct_gap_eV": 3.53, "density_g_per_cm3": 1.72, "volume_Å3_per_atom": 9.12, "magnetic_order": "none", "covalent_groups_of_non_metals_per_formula_unit": {"C5H5N5O": 1}, "dimensions_of_bonding": 0, "is_polar": false, "nearest_neighbours_Å": {"H–N": 1.02, "C–H": 1.08, "C–O": 1.25, "C–N": 1.32}, "neighbours": {"C1": "3 N (1 at 1.32, 1 at 1.34 and 1 at 1.36 Å)", "C2": "2 N at 1.33 and 1.38 Å and 1 C at 1.38 Å", "C3": "1 H at 1.08 Å and 2 C at 1.38 and 1.41 Å (C–C–C 122°)", "C4": "1 H at 1.08 Å and 2 N at 1.32 and 1.36 Å (N–C–N 116°)", "C5": "1 O at 1.25 Å, 1 N at 1.39 Å and 1 C at 1.41 Å", "H1 and H5": "1 C at 1.08 Å", "H2 and H4": "1 N at 1.02 Å, facing 1 N at 2.03 to 2.07 Å (N–H···N 158 to 159°)", "H3": "1 N at 1.05 Å, facing 1 O at 1.66 Å (N–H···O 176°)", "O": "1 C at 1.25 Å", "N1": "2 C at 1.32 and 1.36 Å (103° apart)", "N2": "2 C at 1.36 and 1.38 Å and 1 N at 1.37 Å", "N3": "1 H at 1.05 Å and 2 C at 1.34 and 1.39 Å (C–N–C 121°)", "N4": "2 H at 1.02 Å (122° apart) and 1 C at 1.33 Å", "N5": "1 C at 1.32 Å and 1 N at 1.37 Å (C–N–N 102°)"}, "lowest_mixture_of_other_formulas": [{"formula": "NH4CH2O2N", "space_group": "Ibam", "share_of_atoms": 0.344, "formation_energy_eV_per_atom": -0.731, "structure_is_from": "the Materials Project"}, {"formula": "C3H6N6", "space_group": "P2_1/c", "share_of_atoms": 0.312, "formation_energy_eV_per_atom": -0.23}, {"formula": "C", "share_of_atoms": 0.219}, {"formula": "N2", "space_group": "P4_2/mnm", "share_of_atoms": 0.125, "formation_energy_eV_per_atom": -0.047, "structure_is_from": "the Materials Project"}], "energy_above_that_mixture_meV_per_atom": 152}, "measured": ["Measured at 293 K: a = 5.076 Å, b = 8.963 Å, c = 14.165 Å and β = 108.47° (Orgueira et al., Zeitschrift für Kristallographie - New Crystal Structures, 1999; COD 8101594). The relaxed volume is 4.5% smaller. In the measured cell, the relaxed fractional coordinates put every atom but H within 0.12 Å of its measured place, and every H within 0.22 Å. A measured place of H is often rough, above all where it was found with X-rays, which hardly see H and put it too near the atom that it is bonded to.", "Measured: volume 8.75 Å³/atom (120 K, diffraction).", "Measured: volume 9.55 Å³/atom (293 K, diffraction)."], "notes_on_the_results": {"notes": ["DFT reaches this structure both by itself and after a learned potential has taken the relaxation's first steps. No distortion of lower symmetry was looked for, except any that an order of spins or orbitals brings, so the crystal may be unstable against one.", "The strongest bonds, judged by their lengths, form separate C₅H₅ON₅ groups, and the shortest contact between those is H–O at 1.66 Å. Between atoms other than H it is O–N at 2.71 Å.", "No moments survive from a start with parallel spins.", "The band gap is direct, at the zone-boundary point k = (0.5, 0, 0). Here k is in the reciprocal axes of the conventional cell."]}, "run_times": {"relaxation_and_ground_state": ["The learned potential PET-MAD, first guess at the structure, which DFT may not use (64 atoms): 24 s on 4 vCPUs (AMD EPYC).", "r²SCAN+rVV10 single point, 2 runs (64 atoms, 16 k-points, spin-polarised): 17 to 28 s each on 16 vCPUs (Intel Xeon).", "r²SCAN+rVV10 relaxation, 4 runs (64 atoms): from 10 s (12 k-points, 8 steps) to 52 s (16 k-points, 13 steps) on 16 vCPUs, summing to 96 s.", "r²SCAN+rVV10 single point with band energies, 2 runs (64 atoms, 16 k-points): 21 s (bands at 17 k-points) and 30 s (bands at 75 k-points) on 16 vCPUs (Intel Xeon).", "Together these used 53 vCPU-minutes."]}}